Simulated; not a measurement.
{"material": "amorphous SiO₂/largely crystalline HfO₂ with an oxide layer of 75% Th and 25% Ba", "family": "dipole layers between amorphous silica and largely crystalline hafnia", "design": {"dopant": "Th", "codopant": "Ba", "share": 25}, "added_cations_1e14_per_cm2": {"Ba": 1.81, "Th": 5.44}, "method": "Learned potentials made this structure. NEP89 quenched the two films, and PET-MAD relaxed them, and then, with every mass set to 25 u, melted the middle of the stack at 5000 K, held it at 3200 K for 4.5 ps, cooled it to 1400 K in 9 ps and then to 100 K, and relaxed it. r²SCAN at 500 eV (PAW, Γ point, dipole correction) then relaxed it for up to 12 steps, towards 0.12 eV/Å. Atoms tagged 0 stayed where the potentials put them, and those tagged 2 moved as one body. The undoped stacks' and crystalline oxides' values were calculated beforehand in the DFT code, with the same PAW files. A threshold shift is the vacuum step of a blank, which is the same stack with a layer of HfO₂, less this stack's.", "check_against_measurements": "This method missed its check: for six elements, differences between mean shifts were 0.32 V off, where 0.25 was allowed and predicting no change gives 0.44. That supports a large change's direction, and not its size. The other quantities are unchecked. No measured shift was compared for Ba. No measured shift was compared for Th.", "limits": "There is no silicon channel, gate metal or fixed charge, and the layer was put at the interface by hand. The potentials have no explicit long-range electrostatics. PET-MAD's energies favour large dipoles more than r²SCAN's do, so it probably exaggerates differences between layers. The slab's free faces can set its gap. The melt's height is fixed by an assumed volume for each oxide, which the added thickness mostly repeats.", "note": "This is one small glass. Its step scatters from glass to glass by 0.6 to 1.2 V, depending on the layer, so only the mean of many is a prediction. A state's shares are as the DFT code divides it among the atoms, and another division would give other shares.", "zero_of_the_shifts": "The blank only adds HfO₂ to HfO₂, which should shift nothing, yet its vacuum step lies 0.26 ± 0.05 V from that of the stack with no layer, for an unknown cause. So the zero of these shifts is unsure by about that much, and those from the blank were mostly more negative than the measured ones.", "threshold_shift_of_all_cells_V": {"mean": -0.793, "standard_error": 0.072, "cells": 128, "mean_from_the_stack_with_no_layer": -0.529}, "r2SCAN": {"vacuum_step_hafnia_less_silica_eV": -0.976, "slab_gap_eV": 4.224, "highest_filled_state_shares": {"O": 0.94, "Si": 0.02, "Hf": 0.01, "Th": 0.02, "Ba": 0.0}, "lowest_empty_state_shares": {"O": 0.47, "Si": 0.0, "Hf": 0.52, "Th": 0.0, "Ba": 0.0}, "threshold_shift_V": -0.291, "largest_force_left_eV_per_angstrom": 0.118, "dopants": {"Ba": {"effective_coordination_number": 7.19, "oxygen_bond_angstrom": 2.779, "share_of_its_oxygens_on_Si": 0.2, "share_of_its_oxygens_on_Hf": 0.87}, "Th": {"effective_coordination_number": 5.57, "oxygen_bond_angstrom": 2.336, "share_of_its_oxygens_on_Si": 0.5, "share_of_its_oxygens_on_Hf": 0.57}}, "Si_O_Si_bridges": 39, "oxygens_on_one_Si": 18, "O_O_bonds": 0}, "structure_from_the_learned_potentials": {"cell_angstrom": [10.5, 10.5, 30.0], "elements": "O O Si O O O O O O Si Si O Si Si Si O O O Si O O O Si O O O Si Si O O Si O O O Si O Si O O Si O O O O O Si O Si O Si Si O O Si Si Si O O O O O Si O O O O Si Si O O O O Hf O O Hf Hf O O Hf O O O Hf O O O O O O O O O Hf O O O Hf Hf O O Hf O Hf O O Hf O Hf O Hf O O O Hf O Hf Hf O O O O O Hf Hf O Hf Hf Hf Hf O O O O O O Hf O O O O Hf O O O O O Th O Th O Th O O Th Th O Th O O O O Ba O Ba O", "tags": "0111101110000010111110111110000101101110001000100110001101101110110101012112212111112221121122221122211112222121211112222211211211111122112222221111111111111111111111", "positions_angstrom": [[4.499, 5.243, 8.297], [1.982, 2.216, 9.785], [5.325, 4.88, 17.034], [7.394, 10.155, 15.276], [2.573, 5.792, 9.962], [5.368, 9.921, 8.127], [4.27, 5.145, 15.815], [7.926, 9.009, 12.9], [0.093, 6.506, 10.052], [0.792, 3.009, 8.948], [7.914, 2.068, 6.673], [8.447, 5.785, 8.807], [2.76, 0.124, 5.933], [0.438, 2.083, 6.163], [8.991, 6.397, 10.222], [2.792, 8.955, 5.52], [2.028, 7.99, 11.174], [8.513, 7.949, 10.536], [1.476, 6.486, 10.894], [8.598, 5.453, 11.493], [10.362, 8.807, 12.313], [0.823, 3.657, 5.778], [7.149, 8.77, 14.352], [6.037, 1.036, 10.178], [7.152, 1.024, 12.856], [9.03, 0.102, 10.881], [2.598, 0.871, 10.475], [3.788, 9.513, 8.321], [1.086, 4.467, 8.229], [6.609, 2.054, 5.668], [2.963, 7.455, 6.35], [4.927, 5.986, 11.052], [4.731, 3.863, 6.043], [3.386, 3.918, 12.852], [4.09, 5.247, 9.871], [4.02, 1.155, 5.514], [4.101, 3.014, 11.707], [2.079, 9.27, 13.516], [5.604, 8.314, 14.013], [8.201, 5.135, 7.35], [9.337, 1.757, 5.92], [6.716, 5.608, 6.781], [2.156, 8.134, 16.205], [8.079, 3.522, 7.377], [2.84, 0.066, 7.552], [6.01, 0.874, 8.543], [7.947, 2.528, 10.947], [5.057, 2.26, 6.201], [9.622, 5.495, 6.579], [9.355, 1.754, 10.953], [6.652, 1.78, 11.539], [3.342, 8.028, 7.827], [1.396, 0.926, 5.473], [5.08, 5.308, 6.768], [1.441, 9.218, 12.047], [8.492, 5.259, 13.122], [7.493, 1.018, 7.864], [1.389, 0.076, 11.194], [0.706, 2.13, 14.877], [1.676, 6.366, 6.367], [4.057, 3.668, 10.241], [5.907, 7.821, 17.691], [10.021, 2.785, 9.867], [4.261, 6.503, 5.97], [3.447, 10.136, 9.813], [9.504, 6.28, 13.85], [0.707, 5.04, 6.717], [8.898, 9.114, 11.605], [0.707, 1.94, 7.745], [3.476, 1.52, 11.685], [5.08, 1.998, 7.814], [5.651, 2.93, 12.108], [8.981, 4.757, 22.988], [5.453, 9.862, 20.922], [0.086, 8.524, 19.717], [3.73, 2.17, 24.094], [7.23, 2.171, 24.096], [4.148, 0.416, 18.662], [5.479, 6.119, 24.469], [3.726, 8.772, 15.056], [2.054, 10.236, 20.886], [7.946, 7.788, 15.355], [3.434, 0.156, 15.563], [1.328, 7.687, 18.19], [0.226, 8.893, 22.712], [8.982, 3.314, 24.518], [3.729, 8.892, 22.709], [7.986, 7.181, 20.139], [8.418, 4.613, 18.444], [3.734, 6.171, 22.51], [8.549, 2.219, 16.111], [6.446, 3.835, 16.57], [7.224, 8.891, 22.711], [8.974, 10.005, 22.995], [7.228, 6.172, 22.51], [8.975, 0.871, 24.468], [2.119, 4.49, 20.585], [0.286, 3.754, 19.491], [5.477, 10.009, 22.998], [7.234, 3.642, 22.702], [1.979, 3.312, 24.512], [0.304, 0.188, 19.784], [7.11, 0.443, 19.12], [7.766, 1.593, 20.525], [2.969, 2.658, 16.796], [0.23, 6.173, 22.509], [5.482, 4.759, 22.987], [5.478, 0.874, 24.475], [0.226, 7.416, 24.098], [8.821, 10.088, 20.852], [3.728, 7.417, 24.098], [0.477, 3.924, 17.526], [8.974, 8.56, 24.523], [5.342, 5.239, 20.77], [7.282, 5.081, 20.035], [2.738, 7.583, 19.948], [9.921, 6.946, 20.664], [0.228, 2.169, 24.092], [1.978, 6.117, 24.465], [3.732, 3.641, 22.7], [1.978, 0.87, 24.465], [0.226, 0.922, 22.509], [2.544, 6.027, 18.022], [8.984, 9.104, 16.656], [7.224, 7.416, 24.099], [3.176, 7.035, 14.015], [2.402, 4.522, 16.704], [1.978, 10.004, 22.993], [7.089, 9.1, 19.995], [3.545, 5.781, 19.909], [1.942, 9.639, 18.403], [9.577, 2.136, 20.034], [0.301, 5.978, 19.287], [10.224, 7.535, 16.868], [3.736, 0.922, 22.511], [1.978, 8.56, 24.521], [3.629, 9.465, 19.83], [1.357, 1.922, 19.155], [7.225, 0.922, 22.512], [0.23, 3.642, 22.698], [5.475, 8.563, 24.527], [1.982, 4.756, 22.987], [8.978, 6.119, 24.467], [5.48, 3.316, 24.513], [1.199, 5.721, 12.293], [4.438, 4.483, 18.357], [6.705, 3.136, 20.028], [0.722, 7.44, 14.547], [6.98, 5.426, 13.653], [8.996, 1.164, 14.239], [10.164, 9.819, 15.18], [1.692, 0.87, 16.732], [10.223, 1.93, 12.304], [4.969, 8.502, 16.618], [4.854, 5.898, 13.314], [1.02, 3.673, 13.337], [9.102, 4.832, 20.909], [8.732, 4.304, 16.377], [6.186, 6.228, 17.486], [10.004, 10.456, 17.895], [9.071, 3.835, 13.776], [5.294, 8.004, 19.205], [3.88, 2.369, 20.195], [1.283, 5.067, 15.129], [5.712, 1.188, 16.816], [7.321, 8.634, 17.925]]}, "structure_after_r2SCAN": {"cell_angstrom": [10.5, 10.5, 30.0], "elements": "O O Si O O O O O O Si Si O Si Si Si O O O Si O O O Si O O O Si Si O O Si O O O Si O Si O O Si O O O O O Si O Si O Si Si O O Si Si Si O O O O O Si O O O O Si Si O O O O Hf O O Hf Hf O O Hf O O O Hf O O O O O O O O O Hf O O O Hf Hf O O Hf O Hf O O Hf O Hf O Hf O O O Hf O Hf Hf O O O O O Hf Hf O Hf Hf Hf Hf O O O O O O Hf O O O O Hf O O O O O Th O Th O Th O O Th Th O Th O O O O Ba O Ba O", "tags": "0111101110000010111110111110000101101110001000100110001101101110110101012112212111112221121122221122211112222121211112222211211211111122112222221111111111111111111111", "positions_angstrom": [[4.499, 5.243, 8.297], [2.03, 2.291, 9.74], [5.032, 5.141, 16.95], [7.196, 10.249, 15.096], [2.54, 5.82, 9.916], [5.368, 9.921, 8.127], [4.088, 5.512, 15.691], [7.768, 8.983, 12.734], [0.052, 6.668, 9.918], [0.792, 3.009, 8.948], [7.914, 2.068, 6.673], [8.447, 5.785, 8.807], [2.76, 0.124, 5.933], [0.438, 2.083, 6.163], [8.958, 6.536, 10.13], [2.792, 8.955, 5.52], [1.955, 8.033, 11.114], [8.403, 8.066, 10.345], [1.406, 6.533, 10.789], [8.544, 5.648, 11.423], [10.233, 8.864, 12.124], [0.823, 3.657, 5.778], [6.915, 8.885, 14.159], [5.997, 1.05, 10.164], [7.203, 1.031, 12.745], [8.915, 0.174, 10.737], [2.583, 0.916, 10.421], [3.788, 9.513, 8.321], [1.086, 4.467, 8.229], [6.609, 2.054, 5.668], [2.963, 7.455, 6.35], [4.88, 6.071, 11.015], [4.731, 3.863, 6.043], [3.359, 4.002, 12.835], [4.067, 5.284, 9.861], [4.02, 1.155, 5.514], [4.066, 3.046, 11.73], [1.912, 9.493, 13.332], [5.37, 8.534, 13.74], [8.201, 5.135, 7.35], [9.337, 1.757, 5.92], [6.716, 5.608, 6.781], [1.88, 8.503, 16.0], [8.079, 3.522, 7.377], [2.84, 0.066, 7.552], [6.01, 0.874, 8.543], [7.883, 2.622, 10.871], [5.057, 2.26, 6.201], [9.622, 5.495, 6.579], [9.275, 1.803, 10.901], [6.628, 1.816, 11.489], [3.342, 8.028, 7.827], [1.396, 0.926, 5.473], [5.08, 5.308, 6.768], [1.306, 9.307, 11.864], [8.393, 5.354, 13.005], [7.493, 1.018, 7.864], [1.276, 0.125, 10.953], [0.56, 2.182, 14.808], [1.676, 6.366, 6.367], [4.07, 3.712, 10.269], [5.563, 8.032, 17.559], [10.016, 2.82, 9.857], [4.261, 6.503, 5.97], [3.466, 10.173, 9.812], [9.26, 6.38, 13.914], [0.707, 5.04, 6.717], [8.752, 9.197, 11.461], [0.707, 1.94, 7.745], [3.368, 1.571, 11.697], [5.08, 1.998, 7.814], [5.598, 2.877, 12.149], [8.522, 5.141, 22.705], [4.98, 10.273, 20.642], [-0.358, 8.853, 19.434], [3.271, 2.554, 23.81], [6.771, 2.555, 23.812], [3.633, 0.727, 18.276], [5.02, 6.504, 24.185], [3.523, 8.988, 14.791], [1.601, 10.629, 20.606], [7.497, 7.825, 15.236], [3.475, 0.388, 15.309], [0.953, 7.96, 17.974], [-0.233, 9.278, 22.429], [8.523, 3.699, 24.234], [3.27, 9.277, 22.426], [7.552, 7.544, 19.861], [8.318, 4.784, 18.238], [3.275, 6.555, 22.226], [8.222, 2.585, 15.831], [6.194, 4.159, 16.49], [6.765, 9.276, 22.427], [8.515, 10.39, 22.712], [6.769, 6.557, 22.226], [8.516, 1.255, 24.184], [1.697, 4.854, 20.348], [-0.275, 4.159, 19.112], [5.018, 10.393, 22.715], [6.775, 4.027, 22.418], [1.52, 3.696, 24.228], [-0.162, 0.537, 19.418], [6.655, 0.806, 18.874], [7.339, 1.981, 20.244], [2.868, 2.984, 16.492], [-0.229, 6.558, 22.225], [5.023, 5.143, 22.703], [5.019, 1.258, 24.191], [-0.233, 7.8, 23.815], [8.368, 10.453, 20.579], [3.269, 7.801, 23.815], [0.212, 4.333, 17.207], [8.515, 8.945, 24.239], [4.961, 5.582, 20.514], [6.866, 5.461, 19.643], [2.303, 7.941, 19.761], [9.479, 7.315, 20.406], [-0.231, 2.554, 23.809], [1.518, 6.501, 24.181], [3.273, 4.025, 22.416], [1.519, 1.255, 24.182], [-0.233, 1.306, 22.225], [2.224, 6.372, 17.826], [8.647, 9.178, 16.45], [6.765, 7.801, 23.816], [2.981, 7.218, 13.825], [2.166, 4.801, 16.551], [1.518, 10.388, 22.71], [6.648, 9.481, 19.767], [3.126, 6.135, 19.734], [1.502, 9.915, 18.201], [9.162, 2.449, 19.742], [-0.078, 6.329, 19.079], [9.918, 7.606, 16.631], [3.276, 1.306, 22.228], [1.518, 8.944, 24.238], [3.159, 9.808, 19.587], [0.922, 2.2, 18.738], [6.766, 1.307, 22.228], [-0.229, 4.027, 22.414], [5.016, 8.948, 24.244], [1.522, 5.14, 22.703], [8.519, 6.503, 24.183], [5.021, 3.701, 24.23], [1.028, 5.713, 12.129], [4.013, 4.749, 18.166], [6.308, 3.511, 19.676], [0.538, 7.611, 14.383], [6.878, 5.385, 13.578], [8.941, 1.272, 14.219], [9.842, 9.731, 14.916], [1.779, 1.081, 16.603], [10.147, 1.914, 12.253], [4.667, 8.382, 16.327], [4.717, 6.076, 13.273], [0.978, 3.708, 13.238], [8.628, 5.232, 20.64], [8.454, 4.685, 16.039], [5.938, 6.402, 17.666], [9.499, 10.647, 17.587], [9.078, 3.951, 13.553], [4.85, 8.367, 18.99], [3.406, 2.694, 19.916], [1.216, 5.26, 14.878], [5.594, 1.532, 16.527], [6.921, 8.932, 17.723]]}, "run_times": ["melt and quench of 2 cells with the learned potential PET-MAD, 64 runs (166 atoms): 2,287 to 4,981 s each on 4 vCPUs (AMD EPYC, Intel Xeon).", "r²SCAN relaxation, 128 runs (166 atoms): 161 to 1,592 s each on 16 vCPUs (AMD EPYC, Intel Xeon).", "HSE06 single point, 4 runs (166 atoms): 442 to 631 s each on 16 vCPUs (AMD EPYC)."]}